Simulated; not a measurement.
{"formula": "VB2", "space_group": "P6/mmm", "property": "the elastic constants, and the bulk, shear and Young's moduli, in a hybrid", "method": {"name": "small strains in a hybrid, starting from the crystal as relaxed in r²SCANh", "program": "dft", "run_in": "r²SCANh", "in_general": "The crystal is strained slightly along each independent direction, in the hybrid that relaxed it and its own magnetic order. Each cell's atoms are relaxed on a coarse k-mesh, and r²SCAN's change of stress on a fine one corrects for that, except in a magnetic or correlated insulator, or where a strain nearly closes r²SCAN's gap. The moduli are Hill's means at 0 K. The DFT code relaxes the crystal and each strained cell's atoms, and gives the stresses. Our own scripts combine them and fit the constants."}, "caution": "Some of these results are doubtful; see the notes after them.", "values": {"bulk_modulus_in_GPa": 308, "shear_modulus_in_GPa": 269, "Young's_modulus_in_GPa": 625}, "structure": {"cell": {"a": 2.98, "c": 2.991}, "sites": [["V", "1a", 0, 0, 0], ["B", "2d", "1/3", "2/3", 0.5]], "relaxed_in": "r²SCANh", "starting_structure": "a measured one from the Crystallography Open Database"}, "notes_on_the_results": {"notes": ["The DFT code strained the relaxed crystal in r²SCANh. Its largest moment is 0.09 μB. Its stresses are corrected for a coarse k-mesh by runs of r²SCAN. r²SCAN has next to no gap there, so that correction is rough. With unscreened exchange a metal's shear constants may be further off.", "Elastic constants in GPa (atoms relaxed under strains of about 2%, x along a and y in the plane of a and b): C₁₁ = 747, C₁₂ = 129, C₁₃ = 124, C₃₃ = 553, C₄₄ = 245.", "A polycrystal, by Hill's mean: bulk modulus 308 GPa, shear modulus 269 GPa, Young's modulus 625 GPa, Poisson's ratio 0.16.", "With 1,911 k-points on the coarse mesh in place of 1,331, the bulk and shear moduli are 308 and 269 GPa, and single strains' stiffnesses move by up to 1%.", "Held at the hybrid's lattice and not its own, and with its atoms relaxed, r²SCAN gives a bulk modulus of 309 GPa and a shear modulus of 265 GPa."], "on_the_method": {"caveats": ["The DFT code strained the relaxed crystal in r²SCANh. Its largest moment is 0.09 μB. Its stresses are corrected for a coarse k-mesh by runs of r²SCAN.", "r²SCAN has next to no gap there, so that correction is rough. With unscreened exchange a metal's shear constants may be further off.", "With 1,911 k-points on the coarse mesh in place of 1,331, the bulk and shear moduli are 308 and 269 GPa, and single strains' stiffnesses move by up to 1%."]}}, "run_times": {"this_calculation": ["r²SCAN relaxation in a fixed cell for the elastic constants, 10 runs (3 atoms, 25×25×25 k-mesh, spin-polarised): from 16 s (1 step) to 2.0 min (3 steps) on 16 vCPUs, summing to 6.8 min.", "r²SCANh relaxation in a fixed cell for the elastic constants, 10 runs (3 atoms, 11×11×11 k-mesh, spin-polarised): from 1.8 min (1 step) to 11 min (4 steps) on 16 vCPUs, summing to 47 min.", "r²SCAN single point for the elastic constants, 12 runs (3 atoms): from 2 s (11×11×11 k-mesh) to 7 s (25×25×25 k-mesh) on 4 vCPUs (Intel Xeon), summing to 48 s.", "r²SCAN single point for the elastic constants, 2 runs (3 atoms, 25×25×25 k-mesh): 12 to 13 s each on 16 vCPUs (Intel Xeon).", "r²SCANh single point for the elastic constants, 4 runs (3 atoms, 1,911 k-points): 61 s to 2.9 min each on 16 vCPUs, summing to 7.6 min.", "Together these used 17 vCPU-hours."]}}